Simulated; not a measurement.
{"title": "HF replacing H on (*Ge)₃GeH, with NH₃ as the proton's relay, on Ge(111), with one H on each top Ge atom", "sort": "exchange of an end group", "process": "chemical etching, by neutral molecules or atoms in a vacuum, with no ions, light or solvent", "equation": "(*Ge)₃GeH + HF(g) + NH₃(g) → (*Ge)₃GeF + H₂(g) + NH₃(g)", "notation": "A star marks an atom that is bound to the rest of the solid, a dot a dangling bond, and (g) one molecule or atom in the gas.", "surface": "Ge(111), with one H on each top Ge atom.", "molecules": ["HF, hydrogen fluoride", "NH₃, ammonia"], "series": [{"series": "A molecule breaks one of a surface atom's bonds (the proton's relay: NH₃; the surface: Ge(111), with one H on each top Ge atom; the site: 1; the bond: to H; the atom's end groups: H; the atom's bonds to the solid: 3)", "what_changes": "the etchant", "here": "HF"}, {"series": "A molecule breaks one of a surface atom's bonds (the etchant: HF; the surface: Ge(111), with one H on each top Ge atom; the site: 1; the bond: to H; the atom's end groups: H; the atom's bonds to the solid: 3)", "what_changes": "the proton's relay", "here": "NH₃"}, {"series": "A molecule breaks one of a surface atom's bonds (the etchant: HF; the proton's relay: NH₃; the atom's end groups: H; the atom's bonds to the solid: 3; the kind of bond: an end group's)", "what_changes": "the surface and its site", "here": "Ge(111), with one H on each top Ge atom; site 1; (*Ge)₃GeH; bond to H"}], "method": {"slab": "The slab was cut from the bulk crystal, with 3 bilayers and an H-capped back. The lowest bilayer and its H are held. For this record DFT relaxed all but the 27 held atoms of the slab's 72 (Ge₅₄H₁₈), in a periodic cell of 12.00 by 12.00 Å at 120° (1.25 nm²) that is 27.5 Å high. The cell's sides and the held atoms' places were set beforehand, with our DFT code, another plane-wave PAW code.", "dft": "Plane-wave PAW DFT in VASP 6.6.1, with a cutoff of 500 eV, a 2×2 mesh of k-points shifted from Γ by 0.5 and 0.5 of a step, Gaussian smearing of 0.01 eV and a dipole correction. Each gas is one molecule in a box, at the same cutoff. The PAW datasets are VASP's F_GW_new, Ge_GW, Ge_d, H_GW and N_GW_new, whose projectors are applied in real space on slabs. Of an element's two, the one with the d shell as valence is for its atoms in the bonds that the search named, those that leave, those bound to N, O or F before the step, and a gas's. Structures were converged on r²SCAN+rVV10's own forces, to 0.045 eV/Å unless a doubt says otherwise, by our optimiser, in which a learned potential only chooses the next point. Each energy is then a single point from a fresh start, with its total moment held at a whole number. Where a closed shell on a slab had orbitals that polarise easily, or a narrow gap, a start with opposed moments was tried too, and a triplet if that won, if the gap was narrow or, in r²SCAN+rVV10, if one atom had filled and empty levels close together. A molecule with a small gap was tried at other total moments. Other methods began from r²SCAN+rVV10's moments, and on a slab kept an open shell's total. The lowest state is given, and that search can miss a lower one. The values in HSE06-D3(BJ), rev-vdW-DF2 and RPBE are such single points on r²SCAN+rVV10's structures, and not those methods' own minima or saddles. RPBE has no dispersion term, so can put a state that dispersion binds, as it does a large adsorbed molecule, far too high. Short launches in RPBE start each run, seed its spins, and print the charges of r²SCAN+rVV10's orbitals, which they then hold still. Their energies and forces, of which VASP can warn, aren't used. HSE06's exact exchange is on VASP's coarser grid (PRECFOCK = Fast), which by an estimate puts about 1% of such cases off by 0.02 to 0.05 eV, or over 10% of a small value.", "search": "Paths were searched with the potential PET-MAD (PET-MAD-S 1.6, learned from r²SCAN without spin), with D3(BJ) added. From 1 choice of reacting atoms it relaxed 179 poses with the bonds half made, tried to climb from 26 of them to saddles, and drove the bonds from 16 other starts, and found 41 paths, repeats included. 3 of the lowest paths were then tried in DFT. The record gives one that runs downhill from the gas if there is one, and otherwise the lowest, preferring those without side reactions. Each saddle has a negative curvature in DFT, and was followed down on both sides. A lower path, or another reaction altogether, may exist. Any barrier between the gas and the path's start wasn't searched for in DFT. Beside those counts, a second search from 40 new starts, with another learned potential, offered DFT one further path. The lowest product was also sought by a second search, from new starts.", "clusters": "A value “on a cluster” is the slab's in HSE06-D3(BJ), plus the named method's less HSE06-D3(BJ)'s on H14FGe4N, which is cut from each structure around the reacting atoms, with H on its 9 cut bonds. A gas is its own cluster. Those runs are PySCF's, all-electron and scalar-relativistic (X2C), with density fitting and no counterpoise correction. The functionals are in x2c-TZVPPall with added diffuse functions, and the VV10 and rVV10 terms are evaluated on densities that were converged without them. CCSD(T) is on restricted Hartree–Fock orbitals in x2c-TZVPPall, with a frozen core, and without the empty natural orbitals that MP2 and HSE06 hardly fill. MP2 adds those orbitals and the step to x2c-QZVPPall with diffuse functions, without extrapolating. Whatever the cluster leaves out, such as most of a molecule's binding by dispersion, stays the hybrid's. As a test of the cut, the change from r²SCAN+rVV10 to HSE06-D3(BJ) in the barrier differs by 0.01 eV between cluster and slab, or 1% of that value. In six steps of deposition, ωB97M-V's values on a cluster lay a mean 0.07 eV (6%) from its values on the whole slab in our DFT code, mostly binding more, and 0.19 eV (25%) for one adsorption.", "zero_point_terms": "They are harmonic, from the vibrations of 11 atoms at and around the reacting bonds, with all the others held. DFT's are from central differences of 0.03 Å, which soften the turning of an X–H, so that a free H₂'s or HF's reads up to about 200i cm⁻¹. "}, "known_errors": ["Where 17 saddles from the same search were set against experiments, mostly for small molecules on silicon and metals, r²SCAN+rVV10's energy from the gas was off by 0.38 eV on average (70% of their mean size), and too low in 16. Against seven measured activation energies of eliminations from silanes, halodisilanes and germanes in the gas, r²SCAN+rVV10 with zero-point terms was off by 0.18 eV on average (8%), and missed our mark on the changes between like reactions (0.28 eV off, or about 100% of their mean size). On those molecules ωB97M-V (7%) and CCSD(T) (5%) met our marks. The highest step of one atom's removal didn't predict the measured activation energies of eight whole etches of Si and SiO₂, and missed our mark. Three of those, all by halogens or their atoms, had a stage for which no path to a stable product was found, and the other five were off by 0.8 eV on average (about 80%). These checks, and any counts of repeated searches, are from calculations in our DFT code, another code. The quickest 26 of 28 steps that were searched afresh in both codes had the same sort of outcome, though in one a search found only a part of the path. Their r²SCAN+rVV10 barriers and other energies differed by a mean 0.018 eV (under 2%), and by at most 0.05 eV but for two reaction energies (0.13 and 0.28 eV), whose searches probably found different products. The other 2 weren't compared.", "In a random 44 steps with a whole barrier, a harder search from another seed moved that by a mean 0.04 eV (3%), and lowered no highest saddle by over 0.05 eV, but in two it found only a barrier 0.3 or 0.5 eV (5 or 48%) higher. Of eight with a partial or stray path, it lowered one by 1.05 eV (75% of those barriers' mean). Of 11 with no barrier, it gave a saddle in one. ", "Energies are electronic ones, extrapolated to no smearing, with no zero-point, thermal or entropy terms and no spin–orbit coupling. They hold for this slab and coverage, and the slab's size wasn't varied for this case."], "reacting_bonds": {"mechanism_searched": "The reacting Ge atom gains F, and the H atom from which it parts gains H. The proton goes by way of NH₃, which takes it and gives up one of its own.", "site_and_mechanism": "by a relay", "bonds_to_form": ["Ge46–F73", "N75–H74", "H64–H76"], "bonds_to_break": ["F73–H74", "N75–H76", "Ge46–H64"]}, "outcome": "One saddle was found on the path.", "values": [{"quantity": "barrier", "definition": "The energy of the saddle less that of the path's start.", "eV": {"r²SCAN+rVV10": 1.22, "CCSD(T) on a cluster": 1.64, "HSE06-D3(BJ)": 1.38, "rev-vdW-DF2": 1.14, "RPBE": 1.32, "ωB97M-V on a cluster": 1.51}, "agreement": "The slab's 3 methods with dispersion span 0.24 eV, or 20% of r²SCAN+rVV10's value.", "zero_point_term_to_add_eV": {"r²SCAN+rVV10": -0.07}}, {"quantity": "saddle's energy from the gas", "definition": "The energy of the saddle less that of the reactants apart. It's negative where the saddle lies below the gas's level.", "eV": {"r²SCAN+rVV10": 0.32, "CCSD(T) on a cluster": 0.93, "HSE06-D3(BJ)": 0.56, "rev-vdW-DF2": 0.3, "RPBE": 1.0, "ωB97M-V on a cluster": 0.74}, "agreement": "The slab's 3 methods with dispersion agree on the sign, and span 0.26 eV, or 81% of r²SCAN+rVV10's value. RPBE, without dispersion, has the same sign as r²SCAN+rVV10.", "zero_point_term_to_add_eV": {"r²SCAN+rVV10": 0.08}}, {"quantity": "reverse barrier", "definition": "The energy of the saddle less that of the path's end.", "eV": {"r²SCAN+rVV10": 0.97, "CCSD(T) on a cluster": 1.45, "HSE06-D3(BJ)": 1.08, "rev-vdW-DF2": 0.98, "RPBE": 1.34, "ωB97M-V on a cluster": 1.32}, "agreement": "The slab's 3 methods with dispersion span 0.11 eV, or 11% of r²SCAN+rVV10's value.", "zero_point_term_to_add_eV": {"r²SCAN+rVV10": 0.13}}, {"quantity": "adsorption energy", "definition": "The energy of the path's start less that of the reactants apart. It's negative where the gas binds, before it reacts. Only places near the reacting sites were searched.", "eV": {"r²SCAN+rVV10": -0.9, "CCSD(T) on a cluster": -0.71, "HSE06-D3(BJ)": -0.83, "rev-vdW-DF2": -0.85, "RPBE": -0.32, "ωB97M-V on a cluster": -0.77}, "agreement": "The slab's 3 methods with dispersion agree on the sign, and span 0.07 eV, or 8% of r²SCAN+rVV10's value. RPBE, without dispersion, has the same sign as r²SCAN+rVV10.", "zero_point_term_to_add_eV": {"r²SCAN+rVV10": 0.15}}, {"quantity": "reaction energy", "definition": "The energy of the products apart less that of the reactants apart. It's negative where the step releases energy. The surface after was relaxed from this path's end, and may not be in its lowest form.", "eV": {"r²SCAN+rVV10": -0.4, "CCSD(T) on a cluster": -0.24, "HSE06-D3(BJ)": -0.23, "rev-vdW-DF2": -0.41, "RPBE": -0.32, "ωB97M-V on a cluster": -0.31}, "agreement": "The slab's 3 methods with dispersion agree on the sign, and span 0.18 eV, or 45% of r²SCAN+rVV10's value. RPBE, without dispersion, has the same sign as r²SCAN+rVV10.", "zero_point_term_to_add_eV": {"r²SCAN+rVV10": -0.12}}, {"quantity": "reaction energy before anything leaves", "definition": "The energy of the path's end less that of the reactants apart.", "eV": {"r²SCAN+rVV10": -0.65, "CCSD(T) on a cluster": -0.51, "HSE06-D3(BJ)": -0.52, "rev-vdW-DF2": -0.68, "RPBE": -0.34, "ωB97M-V on a cluster": -0.59}, "agreement": "The slab's 3 methods with dispersion agree on the sign, and span 0.16 eV, or 25% of r²SCAN+rVV10's value. RPBE, without dispersion, has the same sign as r²SCAN+rVV10.", "zero_point_term_to_add_eV": {"r²SCAN+rVV10": -0.05}}, {"quantity": "desorption energy of what leaves", "definition": "The energy of the products apart less that of the path's end. It includes the surface's relaxation afterwards, and no barrier to it was searched for.", "eV": {"r²SCAN+rVV10": 0.25, "CCSD(T) on a cluster": 0.27, "HSE06-D3(BJ)": 0.3, "rev-vdW-DF2": 0.27, "RPBE": 0.02, "ωB97M-V on a cluster": 0.28}, "agreement": "The slab's 3 methods with dispersion agree on the sign, and span 0.05 eV, or 20% of r²SCAN+rVV10's value.", "zero_point_term_to_add_eV": {"r²SCAN+rVV10": -0.07}}], "rate_constants": {"about": "log₁₀ of rates in s⁻¹ over one saddle at one site, by harmonic transition-state theory. Each takes its method's energies, and r²SCAN+rVV10's quantum vibrations of the atoms that the zero-point terms cover, with those under 50 cm⁻¹ raised to that. The spread is that of the methods with dispersion. It isn't the whole error, since tunnelling, other paths, anharmonic motion and the other atoms' entropy are left out. None is given where a barrier is too low for the theory, or from a molecule that the method binds by under 3kT. They haven't been checked against measurements, and aren't rates of growth or etching.", "tables": [{"of": "From the path's start over the saddle. The molecule can desorb instead, so this doesn't rank gases by how readily they react.", "rates": [{"celsius": 25, "log10_per_second": {"r²SCAN+rVV10": -7.8, "CCSD(T) on a cluster": -14.8, "HSE06-D3(BJ)": -10.5, "rev-vdW-DF2": -6.4, "RPBE": -9.4, "ωB97M-V on a cluster": -12.6}, "spread_in_decades": 8.4}, {"celsius": 250, "log10_per_second": {"r²SCAN+rVV10": 0.5, "CCSD(T) on a cluster": -3.5, "HSE06-D3(BJ)": -1.0, "rev-vdW-DF2": 1.3, "RPBE": -0.4, "ωB97M-V on a cluster": -2.2}, "spread_in_decades": 4.8}, {"celsius": 600, "log10_per_second": {"r²SCAN+rVV10": 4.9, "CCSD(T) on a cluster": 2.5, "HSE06-D3(BJ)": 4.0, "rev-vdW-DF2": 5.4, "RPBE": null, "ωB97M-V on a cluster": 3.3}, "spread_in_decades": 2.9}]}, {"of": "Backwards from the path's end over the saddle. The molecule can desorb instead, so this doesn't rank gases by how readily they react.", "rates": [{"celsius": 25, "log10_per_second": {"r²SCAN+rVV10": -8.8, "CCSD(T) on a cluster": -16.8, "HSE06-D3(BJ)": -10.6, "rev-vdW-DF2": -8.9, "RPBE": null, "ωB97M-V on a cluster": -14.7}, "spread_in_decades": 8.0}, {"celsius": 250, "log10_per_second": {"r²SCAN+rVV10": -1.7, "CCSD(T) on a cluster": -6.2, "HSE06-D3(BJ)": -2.7, "rev-vdW-DF2": -1.7, "RPBE": null, "ωB97M-V on a cluster": -5.1}, "spread_in_decades": 4.5}]}]}, "notes": ["A separate search over sites and conformers found no product of this equation alone that lies more than 0.05 eV below this path's."], "states": {"about": "All of these are r²SCAN+rVV10's, unless a key names another method. An atom's number is its place in the cell, and a bonded neighbour is any atom within about 1.3 times the sum of the covalent radii, which at a saddle can be a mere contact. Energies count from the surface before the step, with any arriving gas far away. An imaginary wavenumber is from DFT's curvature along a direction that the optimiser's model gave, so its size is roughly a lower limit. Stiff vibrations are the harmonic ones above 1300 cm⁻¹, of the atoms around the reacting bonds alone. A slab's gap and edges are those of the whole thin slab at its k-points, surface states and underside included, so they aren't the material's own. Those points omit Γ, so they can overstate even the slab's gap, and serve only to compare states. Where a molecule has no bound empty level, its LUMO is a state of its box. The dipole is the whole cell's, and is positive where its positive end is on top. Bader's charges are left out where their basins were doubtful, and on a slab with covalent bonds between like atoms, where their signs can mislead. Hirshfeld's are on another scale, and are usually several times smaller. ", "in_order": [{"state": "the surface before the step", "is": "a minimum", "lengths_Å": {"Ge46–H64": 1.54}, "stiff_vibrations_per_cm": [2037], "bonded_neighbours_Å": {"Ge46": "H64 1.54, Ge40 2.44, Ge39 2.44, Ge37 2.44", "H64": "Ge46 1.54"}, "hirshfeld_charges_e": {"Ge46": 0.05, "H64": -0.06}, "gap_eV": {"r²SCAN+rVV10": 1.49, "HSE06-D3(BJ)": 1.82}, "band_edges_from_the_vacuum_eV": {"r²SCAN+rVV10": {"highest_filled": -4.69, "lowest_empty": -3.2}, "HSE06-D3(BJ)": {"highest_filled": -4.87, "lowest_empty": -3.05}}, "dipole_e_Å": 0.0}, {"state": "the first arriving gas", "is": "a molecule of HF", "lengths_Å": {"F73–H74": 0.92}, "stiff_vibrations_per_cm": [4055], "bonded_neighbours_Å": {"F73": "H74 0.92", "H74": "F73 0.92"}, "hirshfeld_charges_e": {"F73": -0.22, "H74": 0.22}, "homo_lumo_gap_eV": {"r²SCAN+rVV10": 9.72, "HSE06-D3(BJ)": 10.73}}, {"state": "the second arriving gas", "is": "a molecule of NH₃", "lengths_Å": {"N75–H76": 1.01}, "stiff_vibrations_per_cm": [1663, 1665, 3449, 3570, 3574], "bonded_neighbours_Å": {"N75": "H77 1.01, H76 1.01, H78 1.01", "H76": "N75 1.01"}, "hirshfeld_charges_e": {"N75": -0.3, "H76": 0.1}, "homo_lumo_gap_eV": {"r²SCAN+rVV10": 6.21, "HSE06-D3(BJ)": 6.75}}, {"state": "the path's start", "is": "a minimum", "energy_eV": -0.9, "lengths_Å": {"Ge46–F73": 3.33, "N75–H74": 1.56, "H64–H76": 2.52, "F73–H74": 0.99, "N75–H76": 1.02, "Ge46–H64": 1.54}, "stiff_vibrations_per_cm": [1647, 1650, 2061, 2697, 3443, 3556, 3573], "bonded_neighbours_Å": {"Ge46": "H64 1.54, Ge37 2.43, Ge39 2.44, Ge40 2.44", "H64": "Ge46 1.54", "F73": "H74 0.99", "H74": "F73 0.99", "N75": "H77 1.01, H78 1.02, H76 1.02", "H76": "N75 1.02"}, "hirshfeld_charges_e": {"Ge46": 0.06, "H64": -0.06, "F73": -0.24, "H74": 0.1, "N75": -0.18, "H76": 0.12}, "gap_eV": {"r²SCAN+rVV10": 1.49, "HSE06-D3(BJ)": 1.82}, "dipole_e_Å": 0.37}, {"state": "the saddle", "is": "a saddle", "energy_eV": 0.32, "lengths_Å": {"Ge46–F73": 1.87, "N75–H74": 1.02, "H64–H76": 1.07, "F73–H74": 1.94, "N75–H76": 1.24, "Ge46–H64": 1.82}, "angles_deg": {"H74–F73–Ge46": 115, "H64–Ge46–F73": 79, "F73–H74–N75": 122, "H76–N75–H74": 99, "N75–H76–H64": 168, "Ge46–H64–H76": 117}, "imaginary_wavenumber_per_cm": 612, "stiff_vibrations_per_cm": [1451, 1481, 1570, 1635, 1666, 3372, 3499, 3570], "bonded_neighbours_Å": {"Ge46": "H64 1.82, F73 1.87, Ge40 2.45, Ge37 2.46, Ge39 2.51", "H64": "Ge46 1.82", "F73": "Ge46 1.87", "H74": "N75 1.02", "N75": "H77 1.01, H78 1.02, H74 1.02, H76 1.24", "H76": "N75 1.24"}, "hirshfeld_charges_e": {"Ge46": 0.16, "H64": -0.11, "F73": -0.26, "H74": 0.14, "N75": -0.11, "H76": 0.05}, "gap_eV": {"r²SCAN+rVV10": 1.45, "HSE06-D3(BJ)": 1.78}, "dipole_e_Å": 0.62}, {"state": "the path's end", "is": "a minimum", "energy_eV": -0.65, "lengths_Å": {"Ge46–F73": 1.79, "N75–H74": 1.02, "H64–H76": 0.75, "F73–H74": 2.07, "N75–H76": 2.9, "Ge46–H64": 5.72}, "stiff_vibrations_per_cm": [1655, 1669, 3424, 3540, 3563, 4335], "bonded_neighbours_Å": {"Ge46": "F73 1.79, Ge39 2.44, Ge37 2.44, Ge40 2.44", "H64": "H76 0.75", "F73": "Ge46 1.79", "H74": "N75 1.02", "N75": "H78 1.01, H77 1.01, H74 1.02", "H76": "H64 0.75"}, "hirshfeld_charges_e": {"Ge46": 0.17, "H64": -0.01, "F73": -0.23, "H74": 0.08, "N75": -0.29, "H76": -0.01}, "gap_eV": {"r²SCAN+rVV10": 1.48, "HSE06-D3(BJ)": 1.81}, "dipole_e_Å": -0.06}, {"state": "the surface after the step", "is": "a minimum", "lengths_Å": {"Ge46–F73": 1.77}, "bonded_neighbours_Å": {"Ge46": "F73 1.77, Ge39 2.44, Ge40 2.44, Ge37 2.44", "F73": "Ge46 1.77"}, "hirshfeld_charges_e": {"Ge46": 0.17, "F73": -0.26}, "gap_eV": {"r²SCAN+rVV10": 1.48, "HSE06-D3(BJ)": 1.81}, "band_edges_from_the_vacuum_eV": {"r²SCAN+rVV10": {"highest_filled": -4.99, "lowest_empty": -3.51}, "HSE06-D3(BJ)": {"highest_filled": -5.17, "lowest_empty": -3.36}}, "dipole_e_Å": -0.22}, {"state": "the first leaving gas", "is": "a molecule of H₂", "lengths_Å": {"H64–H76": 0.74}, "stiff_vibrations_per_cm": [4378], "bonded_neighbours_Å": {"H64": "H76 0.74", "H76": "H64 0.74"}, "hirshfeld_charges_e": {"H64": 0.0, "H76": 0.0}, "homo_lumo_gap_eV": {"r²SCAN+rVV10": 10.86, "HSE06-D3(BJ)": 11.46}}, {"state": "the second leaving gas", "is": "a molecule of NH₃", "lengths_Å": {"N75–H74": 1.01}, "stiff_vibrations_per_cm": [1662, 1664, 3448, 3570, 3571], "bonded_neighbours_Å": {"H74": "N75 1.01", "N75": "H78 1.01, H77 1.01, H74 1.01"}, "hirshfeld_charges_e": {"H74": 0.1, "N75": -0.3}, "homo_lumo_gap_eV": {"r²SCAN+rVV10": 6.21, "HSE06-D3(BJ)": 6.75}}]}, "structures": {"about": "Positions in Å of the reacting groups and the atoms that hold them, with the vacuum along +z. The minima and saddles are r²SCAN+rVV10's. The slab is periodic in its plane, so two bonded atoms may be printed a cell apart.", "the path's start": "Ge37 1.99 8.07 14.02; Ge39 4.00 4.61 14.10; Ge40 6.00 8.07 14.11; Ge46 3.97 6.93 14.86; H64 3.86 6.98 16.39; F73 6.03 5.69 17.16; H74 6.03 6.60 17.55; N75 6.01 8.04 18.15; H76 5.20 8.56 17.83; H77 5.99 8.03 19.17; H78 6.83 8.56 17.87", "the saddle": "Ge37 1.98 8.09 14.09; Ge39 3.99 4.71 14.08; Ge40 6.02 8.09 14.05; Ge46 4.02 7.04 15.00; H64 4.00 8.41 16.20; F73 4.23 6.12 16.62; H74 5.31 7.03 17.94; N75 5.52 8.03 17.88; H76 4.70 8.35 17.00; H77 5.38 8.51 18.76; H78 6.47 8.17 17.54", "the path's end": "Ge37 1.98 8.11 14.05; Ge39 4.00 4.59 14.05; Ge40 6.03 8.11 14.08; Ge46 4.00 6.93 14.74; H64 3.96 11.23 18.52; F73 3.97 6.89 16.53; H74 5.35 7.77 17.80; N75 6.07 8.34 18.24; H76 4.53 10.80 18.31; H77 5.71 8.58 19.16; H78 6.86 7.73 18.41"}, "run_times": ["search for the step's paths with the learned potential PET-MAD and D3(BJ) (78 atoms): 2,799 s on 16 vCPUs (AMD EPYC).", "starts for a second search with the learned potential PET-MAD and D3(BJ) (78 atoms): 240 s on 8 vCPUs (AMD EPYC).", "searches for saddles and their ends with a learned potential, and not DFT (78 atoms): 91 s on one shared H100.", "single points on a second search's paths with the learned potential PET-MAD and D3(BJ) (78 atoms): 35 s on 4 vCPUs (Intel Xeon).", "search for the lowest product with the learned potential PET-MAD and D3(BJ), 2 runs (74 to 78 atoms): 71 to 79 s each on 16 vCPUs (AMD EPYC, Intel Xeon).", "first guesses at the step's saddles with the learned potential PET-MAD and D3(BJ) (74 atoms): 147 s on 16 vCPUs (Intel Xeon).", "relaxations with a learned potential, and not DFT (72 atoms): 8 s on one shared H100.", "checks of the proposed structures with the learned potential PET-MAD and D3(BJ) (74 atoms): 17 s on 8 vCPUs (AMD EPYC).", "single points of a molecule or a capped cluster in HSE06-D3(BJ), ωB97M-V, r²SCAN+rVV10, in a triple-zeta basis, in PySCF, 9 runs (2 to 20 atoms): 4 to 149 s each on 8 vCPUs (AMD EPYC).", "CCSD(T) of a molecule or a capped cluster in a triple-zeta basis, with MP2 in a quadruple-zeta one, in PySCF, 5 runs (14 to 20 atoms): 412 to 2,090 s each on 16 vCPUs (AMD EPYC).", "CCSD(T) of a molecule or a capped cluster in a triple-zeta basis, with MP2 in a quadruple-zeta one, in PySCF, 4 runs (2 to 4 atoms): 7 to 10 s each on 8 vCPUs (AMD EPYC)."]}